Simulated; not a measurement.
{"formula": "Cs3NbCl7", "space_group": "P4/mbm", "property": "magnetic ground state among collinear orders", "method": {"name": "r²SCAN+rVV10", "program": "dft", "known_error": "On insulators without a U in our tests, it told rightly whether a magnet has a net moment or is an antiferromagnet in 124 of 135, missed measured ordered moments by 0.4 μB on average, and gave an order to 9 of 22 that really have none. Its competing phases and elements may have used any of our builds. Put on one zero, their energies agreed within 0.13 meV per atom in nine of ten, but about one magnetic run in fifty ended in another state."}, "notes": ["The moments are spins alone, and a site's is that within a sphere whose radius is about 0.4 of its atom's shortest bond. That holds only a third to three quarters of a 4d or 5d ion's spin.", "Without a U, the gap in r²SCAN+rVV10 of a compound with moments on an open d shell can be several times too narrow."], "caution": "Some of these results are doubtful; see the notes after them.", "values": {"magnetic_order": "ferromagnetic", "kind_of_order_is_decided_in_this_method": false, "net_moment_μB_per_formula_unit": 1.0, "magnetisation_T": 0.032, "site_moments_μB": {"Nb": 0.62}, "list_of_orders": [{"order": "spins opposed in none of the Nb–Nb pairs at 7.09 Å and all at 7.15 Å", "energy_meV_per_magnetic_atom": -0.3}, {"order": "spins opposed in half of the Nb–Nb pairs at 7.09 Å and all at 7.15 Å", "energy_meV_per_magnetic_atom": -0.2}, {"order": "spins opposed in all of the Nb–Nb pairs at 7.09 Å and all at 7.15 Å", "energy_meV_per_magnetic_atom": -0.2}, {"order": "parallel spins", "energy_meV_per_magnetic_atom": 0}]}, "structure": {"cell": {"a": 10.024, "c": 7.146}, "sites": [["Cs", "2a", 0, 0, 0], ["Cs", "4h", 0.1774, 0.6774, 0.5], ["Nb", "2d", 0, 0.5, 0], ["Cl", "2b", 0, 0, 0.5], ["Cl", "4g", 0.1714, 0.6714, 0], ["Cl", "8k", 0.3798, 0.8798, 0.2383]], "relaxed_in": "r²SCAN+rVV10", "starting_structure": "a calculated one from the Alexandria database"}, "ground_state": {"method": "r²SCAN+rVV10", "program": "dft", "energy_above_hull_meV_per_atom": 37}, "notes_on_the_results": {"notes": ["By their coarse meshes of k-points, the list's energies can be several meV off.", "The magnetic order is undecided, since the lowest states are too close to rank with confidence. One of them has opposed spins and no net moment, and the values are for another. The spins lie 7.1 Å or more apart and hardly couple, so they would be paramagnetic at all but the lowest temperatures.", "No state is clearly lower than this one, of those found from seven collinear starts. The list's distances and energies, per Nb, are from rougher runs with fewer k-points, on the structure relaxed from parallel spins. With the full k-points, and relaxed only where that promised a gain, the best other state lies 0.3 meV per Nb lower. That is so slight that parallel spins are shown by convention. The gap depends on the order: in r²SCAN+rVV10 and on the same k-points, another state, with opposed spins and no net moment, has a gap that is 0.13 eV wider. The list leaves out further states, from 0.0 up."]}}